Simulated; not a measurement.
{"formula": "Y3CoSn", "space_group": "P2_1/m", "property": "plasma frequency and Fermi velocity", "method": {"name": "r²SCAN", "program": "The DFT code and BoltzTraP2 26.3.1", "known_error": "In our tests on 28 metals, its plasma frequencies missed the measured ones by 13% in the median and were mostly too high, most of all in the magnets Fe and FeSn, at 1.7 and 2.6 times the measured."}, "notes": ["BoltzTraP2 interpolated the bands from 1680 irreducible k-points. The sums over the Fermi surface are at 300 K, without spin–orbit coupling. The plasma frequency is Drude's, unscreened. All electrons are taken to have one mean free path λ, which isn't calculated. Correlations that make electrons heavier are left out.", "These are the figures of the magnetic order that is given, and can change much with that order.", "The remaining notes are on the crystal's structure and ground state.", "r²SCAN puts the magnetic metals Cr, Fe and Co too low in energy beside many of their compounds, so one that has been made can seem unstable, most of all where that element is among its competing phases.", "r²SCAN can give a metal moments that are too large, or that the real one lacks, and can choose the wrong order."], "structure": {"cell": {"a": 8.106, "b": 4.409, "c": 8.178, "beta": 117.95}, "sites": [["Y", "2e", 0.0621, 0.25, 0.2145], ["Y", "2e", 0.3094, 0.25, 0.8876], ["Y", "2e", 0.6499, 0.25, 0.4231], ["Co", "2e", 0.0277, 0.25, 0.5347], ["Sn", "2e", 0.668, 0.25, 0.821]], "relaxed_in": "r²SCAN", "starting_structure": "a calculated one from the Alexandria database"}, "values": {"plasma_frequency_eV": 1.69, "rms_fermi_velocity_1e5_m_per_s": 2.54, "resistivity_times_mean_free_path_1e-16_ohm_m2": 46.9, "lowest_plasma_frequency_eV": 1.36, "highest_plasma_frequency_eV": 2.16, "resistivity_times_mean_free_path_along_best_axis_1e-16_ohm_m2": 30.3, "resistivity_times_mean_free_path_along_worst_axis_1e-16_ohm_m2": 71.6, "spin_polarisation_of_current_percent": 55}, "ground_state": {"method": "r²SCAN", "program": "dft", "energy_above_hull_meV_per_atom": 43, "magnetic_order": "ferromagnetic"}, "notes_on_the_results": {"notes": ["The plasma frequency is 2.16 eV along b, 1.44 at 2° from the normal to the bc plane and 1.36 at 2° from c, with a root mean square of 1.69.", "The resistivity times λ is 30.3 × 10⁻¹⁶ Ω m² along b, 58.8 at 8° from [101] and 71.6 at 8° from [10−1], with a harmonic mean of 46.9.", "The mean plasma frequency is 1.49 eV for the majority spin and 0.81 eV for the minority spin, which add in squares. In these sums the two spins have 0.36 and 0.08 states per eV and atom, with root-mean-square velocities of 2.47 and 2.87 × 10⁵ m/s. With one relaxation time, the current's spin polarisation is 55%, in favour of the majority spin."]}, "run_times": {"this_property": ["r²SCAN single point with band energies, 9 runs (10 atoms, 336 k-points, spin-polarised): from 34 s (bands at 320 k-points) to 76 s (bands at 560 k-points) on 16 vCPUs (AMD EPYC), summing to 7.5 min.", "BoltzTraP2, band interpolation and Boltzmann transport, 4 runs (10 atoms): from 3 s (13 bands, 91 irreducible k-points) to 17 s (14 bands, 1,680 irreducible k-points) on 4 vCPUs (AMD EPYC), summing to 29 s.", "Together these used 2.0 vCPU-hours."]}}